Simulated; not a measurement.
{"formula": "AuI", "space_group": "P4_2/ncm", "property": "lattice thermal conductivity", "of": {"temperature_K": 600}, "method": {"name": "the phonons' Boltzmann equation with three-phonon, four-phonon and isotope scattering, and wave-like tunnelling between branches, on forces from r²SCAN+rVV10", "program": "The DFT code, phono3py 4.13 and FourPhonon 1.3, with our own scripts for the force constants", "known_error": "In our tests near 300 K, some in PBEsol, crystals that were too anharmonic for this method or had imaginary modes came out at 0.3 to 4 times the measured value."}, "notes": ["Wavevectors q are in the reciprocal axes of the conventional cell.", "The values leave out spin–orbit coupling.", "The remaining notes are on the crystal's structure and ground state.", "In our tests on compounds of Rh, Ir, Pd, Pt or Au with oxygen or a halogen, the gap in r²SCAN+rVV10 was typically 30 to 50% narrower than HSE06's, which may itself be too wide.", "With spin–orbit coupling a gap in r²SCAN+rVV10 is usually too narrow, so it needn't be nearer the real one than the gap without."], "caution": "Some of these results are doubtful; see the notes after them.", "structure": {"origin_choice": 2, "cell": {"a": 4.249, "c": 14.137}, "sites": [["Au", "4c", 0, 0, 0.5], ["I", "4e", 0.25, 0.25, 0.1528]], "relaxed_in": "r²SCAN+rVV10", "starting_structure": "a measured one from the Crystallography Open Database"}, "values": {"conductivity_W_per_m_K": null}, "ground_state": {"method": "r²SCAN+rVV10", "program": "dft", "energy_above_hull_meV_per_atom": 4, "magnetic_order": "none"}, "notes_on_the_results": {"notes": ["The conductivity isn't settled, since in displacements as large as thermal motion's at 600 K the cubic forces are 38.8% of the harmonic ones, and we trust force constants of the lattice at rest only up to 30%. The fitted force constants give no imaginary phonon.", "Its phonons' widths are on average 37.4% of their frequencies, counting none as over 100%, where we trust this perturbation theory only up to 8%. Without four-phonon scattering, whose calculated rates are unsure once they are so high, the mean width would be 14.7%. Much of the heat would pass by tunnelling between modes, which this method overestimates in a crystal of weakly bound layers, chains or molecules. The solution itself came to 0.20 W/(m K), as a mean over directions. That and the figures below may be far off, and count as no values. In our tests, crystals that were too anharmonic mostly came out at 0.4 to 0.9 times their measured conductivities, but CuI at 4 times. The force constants were fitted to the forces in 90 randomly displaced supercells, with Born charges found by perturbation theory with r²SCAN.", "By direction, the solution came to 0.21 W/(m K) in the plane of a and b, and 0.18 along c. The lowest isn't settled, since much of it is tunnelling between modes, which this method overestimates across weakly bound layers or chains.", "The heat capacity is 1.29 MJ/(m³ K). In displacements as large as classical thermal motion's, the cubic forces are 39% of the harmonic ones. The strongest bonds set that figure, which says little of a loosely held atom. Over all the modes, most of which carry little heat, the phonons' widths are on average 37.4% of their frequencies, and would be 14.7% without four-phonon scattering. Four-phonon collisions make 45% of the scattering of those that carry the heat.", "Half of the heat is carried by phonons below 35 cm⁻¹, and nine tenths below 163, in a spectrum that reaches 200 and whose widest gap runs from 79 to 97. Half is carried by free paths of over 0.58 nm, in modes that hold 8.1% of the heat capacity. Half is carried by phonons that are faster than 0.96 km/s, and half by those that live longer than 0.65 ps. These medians follow whichever modes still carry the heat, so more scattering can raise them.", "By frequency, in steps of 20 cm⁻¹ from zero, the shares of the heat are 33, 20, 11, 5, 0, 7, 10, 3 and 7%, with 4% above 180. By branch, counted from the lowest at each wavevector, the first 6 carry 6, 20, 10, 7, 5 and 4%, and the other 18 together 48%.", "These are the 8 modes with the largest shares of the heat on this mesh of 1,445 wavevectors, each with its number of equivalent wavevectors, its frequency, speed and lifetime, and their joint share: branch 3 at q = (0, 0, 1/5), ×2, 8 cm⁻¹, 1.7 km/s, 22 ps, 2.3%; branch 2 at q = (1/17, 0, 0), ×4, 5 cm⁻¹, 0.99 km/s, 26 ps, 1.9%; branch 3 at q = (1/17, 0, 1/5), ×8, 12 cm⁻¹, 1.7 km/s, 5.2 ps, 1.9%; branch 2 at q = (1/17, 1/17, 1/5), ×8, 8 cm⁻¹, 0.99 km/s, 14 ps, 1.6%; branch 2 at q = (1/17, 1/17, 0), ×4, 6 cm⁻¹, 1.0 km/s, 22 ps, 1.4%; branch 3 at q = (1/17, 0, 0), ×4, 9 cm⁻¹, 1.9 km/s, 5.3 ps, 1.3%; branch 2 at q = (2/17, 1/17, 0), ×8, 10 cm⁻¹, 1.0 km/s, 12 ps, 1.3%; branch 2 at q = (1/17, 0, 1/5), ×8, 6 cm⁻¹, 0.92 km/s, 9.9 ps, 1.1%. The modes nearest Γ also stand for the longer waves that the mesh misses, so their shares, and those of the lowest frequencies, depend on the mesh. The four-phonon rates are sampled at random, so the lifetime and share of a mode that is scattered mostly that way can be far off.", "It would be 101% higher without four-phonon scattering, the same with one isotope of each element, and 3% lower by relaxation times, which treat every collision as resisting the flow. The rise without four-phonon scattering is more than those collisions' share suggests, partly since it rests on modes with little other scattering, which are sampled coarsely. Tunnelling between modes gives 43% of it, or 0.08 W/(m K), which is left out of the shares of the heat above. Our own correction for the longest sound waves, which phono3py's mesh samples poorly, gives 4% of the conductivity. In grains of 100 nm, whose walls scatter every phonon, it is 0.19 W/(m K), or 95% as much. That includes 0.08 W/(m K) of tunnelling, which was calculated again with the walls' scattering added to the modes' widths. Of the heat in those grains, tunnelling aside, half is carried below 39 cm⁻¹ and nine tenths below 164, and the lowest three branches carry 34%. Tunnelling isn't calculated again for the mean values without four-phonon scattering and with one isotope of each element, but is held at 0.08 W/(m K).", "By the fitted force constants, the lowest optical mode at Γ is 18 cm⁻¹, moving the atoms mostly perpendicular to c, with 76% of its kinetic energy on Au and 24% on I; and the lowest mode of the waves that double the cell, at Z, is 11 cm⁻¹, moving the atoms mostly perpendicular to c, with 60% of its kinetic energy on Au and 40% on I. Under 40 cm⁻¹ the fit can be off by tens of cm⁻¹, and can hide a weak instability. A mode can be low because its atoms are heavy, so these shares needn't show which atom is held most loosely.", "At 600 K its phonons are strongly damped. Heat then also shifts their frequencies, which is left out, and can change the value by a third or more.", "A separate calculation of its harmonic spectrum, by frozen waves, found no imaginary mode at its own wavevectors."]}, "run_times": {"this_property": ["Drawing of randomly displaced supercells: 1 s on 4 vCPUs (AMD EPYC).", "r²SCAN+rVV10 single point, 94 runs: from 8 s (24 atoms, 12 k-points) to 30 s (40 atoms, 18 k-points) on 16 vCPUs (AMD EPYC), summing to 22 min.", "r²SCAN DFPT permittivity and Born charges with their ground state (8 atoms, 64 k-points, further k-points of its own for the field's response): 21 s on 16 vCPUs (AMD EPYC).", "phono3py and FourPhonon, phonon Boltzmann transport with three-phonon scattering and randomly sampled four-phonon processes, after a fit of force constants to given forces (8 atoms, 1,445 three-phonon q-points): 3.4 min on 16 vCPUs (AMD EPYC).", "Together these used 6.9 vCPU-hours."]}}